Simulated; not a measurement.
{"formula": "C13H14N2", "space_group": "P-1", "property": "orbital make-up of the electronic states", "method": {"name": "r²SCAN+rVV10, with Löwdin's projections of the states", "program": "our DFT code", "known_error": "In our tests on 61 crystals, our DFT code and VASP agreed within 0.05 eV on a centre and 1 point on a share nine times in ten, but another choice of orbitals often changes a share by 10 to 60% of itself, and typically moves a centre by 0.1 eV, or by 0.3 for an early metal's d and 0.7 for a metal's p."}, "notes": ["Our DFT code projects the states on free atoms' orbitals, made orthogonal by Löwdin's method, and our own script averages over energy, so counts and shares are approximate.", "A shell's centre is the mean energy of the middle 80% of its filled states, over all its element's atoms, and its marks are the means around their 10% and 90% points. Its count includes its share of the bonds, so a formally empty shell has one too.", "Energies are from the valence-band top, and states are counted down to −12 eV. A shell may have gaps between its marks, so its centre is a mean and needn't be a level. Weight in a distant band can pull a mark far out, and the centre too.", "The shares of the highest filled and the lowest empty state are means over any states that are degenerate with them. Those within 0.3 eV can differ, since a flatter band nearby can outweigh that state.", "The rest of the states lies in shells that aren't named, such as most elements' outer s, or in no orbital, as between the atoms.", "The remaining notes are on the crystal's structure and ground state.", "In a crystal of molecules, the gap in r²SCAN+rVV10 was typically 35 to 45% narrower than by G₀W₀ in our tests."], "caution": "Some of these results are doubtful; see the notes after them.", "structure": {"cell": {"a": 6.944, "b": 7.361, "c": 10.74, "alpha": 106.84, "beta": 92.35, "gamma": 93.97}, "sites": [["C", "2i", 0.0068, 0.2929, 0.1483], ["C", "2i", 0.0328, 0.2435, 0.92], ["C", "2i", 0.0771, 0.7762, 0.9792], ["C", "2i", 0.1924, 0.3808, 0.167], ["C", "2i", 0.2115, 0.8071, 0.4641], ["C", "2i", 0.2212, 0.3334, 0.948], ["C", "2i", 0.2459, 0.0176, 0.5264], ["C", "2i", 0.2678, 0.1404, 0.449], ["C", "2i", 0.28, 0.8665, 0.0065], ["C", "2i", 0.2635, 0.0943, 0.6614], ["C", "2i", 0.309, 0.3345, 0.5066], ["C", "2i", 0.3044, 0.2903, 0.7202], ["C", "2i", 0.3278, 0.4104, 0.6414], ["H", "2i", 0.0283, 0.8041, 0.1797], ["H", "2i", 0.072, 0.7181, 0.7689], ["H", "2i", 0.0795, 0.771, 0.3999], ["H", "2i", 0.1974, 0.7308, 0.5369], ["H", "2i", 0.2603, 0.4398, 0.2647], ["H", "2i", 0.2547, 0.0827, 0.3435], ["H", "2i", 0.25, 0.0009, 0.7229], ["H", "2i", 0.2805, 1.0193, 0.055], ["H", "2i", 0.3323, 0.7553, 0.4054], ["H", "2i", 0.3284, 0.4294, 0.4469], ["H", "2i", 0.3623, 0.8048, 0.0709], ["H", "2i", 0.3556, 0.8477, 0.9172], ["H", "2i", 0.3613, 0.5621, 0.6866], ["H", "2i", 0.4566, 0.462, 0.8884], ["N", "2i", 0.2999, 0.4013, 0.0711], ["N", "2i", 0.3354, 0.3675, 0.8553]], "relaxed_in": "r²SCAN+rVV10", "starting_structure": "a measured one from the Crystallography Open Database"}, "values": {"filled_shells": {"C 2p": {"electrons_per_atom": 2.8, "centre_eV": -5.24, "lower_mark_eV": -9.4, "upper_mark_eV": -1.6}, "H 1s": {"electrons_per_atom": 0.7, "centre_eV": -5.97, "lower_mark_eV": -9.8, "upper_mark_eV": -3.6}, "N 2p": {"electrons_per_atom": 3.7, "centre_eV": -5.01, "lower_mark_eV": -10.4, "upper_mark_eV": -0.8}}, "shares_within_0.3_eV_of_the_valence_band_top_percent": {"C 2p": 58, "N 2p": 40, "the rest": 2}, "shares_within_0.3_eV_of_the_conduction_band_bottom_percent": {"C 2p": 77, "N 2p": 12, "H 1s": 4, "the rest": 7}, "shares_of_the_highest_filled_state_percent": {"C 2p": 53, "N 2p": 45, "the rest": 2}, "shares_of_the_lowest_empty_state_percent": {"C 2p": 88, "H 1s": 2, "N 2p": 2, "the rest": 8}}, "ground_state": {"method": "r²SCAN+rVV10", "program": "our DFT code", "energy_above_hull_meV_per_atom": 135, "magnetic_order": "none"}, "notes_on_the_results": {"notes": ["What a shell has below the lowest energy that is counted, as in the 2s bands of N, O and F, is left out, so its count can be short. That limit may run through a band here, so the marks and centres of N 2p may depend on it.", "The remaining notes are on the crystal's structure and ground state.", "Its volume ends 7% smaller than in the measured structure from which it began. The calculation leaves out thermal and zero-point expansion."]}, "run_times": {"this_property": ["Our DFT code, r²SCAN+rVV10 single point with density of states (58 atoms, 48 k-points, 384-point k-mesh for the density of states): 1.8 min on 16 vCPUs (AMD EPYC)."]}}